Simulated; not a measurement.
{"formula": "Li4OsH6", "space_group": "R-3c", "property": "refractive index and optical absorption", "method": {"name": "r²SCAN with spin–orbit coupling, by independent particles, with the shift that would give HSE06's gap without the coupling, and without excitons, local fields or phonons", "program": "dft", "known_error": "In our tests it missed 15 measured gaps of compounds of Tl, Pb or Bi by 0.4 eV on average, mostly too low, and eight refractive indices were 4% too high."}, "notes": ["Each transition is smeared by 0.1 eV, which limits how well an onset is placed.", "If this gap lies between the filled and the empty d levels of Os, excitations within that shell can absorb light far below it.", "The onsets share the error of HSE06's gap. In our tests on 13 compounds of Ru, Rh or Os without moments, to which it gave under 2.3 eV, HSE06's gap was always wider than the measured one, by 0.35 eV on average.", "The remaining notes are on the crystal's structure and ground state.", "The gap in r²SCAN is typically 20 to 30% too narrow, by our tests.", "With spin–orbit coupling a gap in r²SCAN is usually too narrow, so it needn't be nearer the real one than the gap without."], "structure": {"cell": {"a": 8.201, "c": 10.082}, "sites": [["Li", "6a", 0, 0, 0.25], ["Li", "18e", 0.4022, 0, 0.25], ["Os", "6b", 0, 0, 0], ["H", "36f", 0.0461, 0.1892, 0.4015]], "relaxed_in": "r²SCAN", "starting_structure": "a calculated one from the Materials Project"}, "values": {"refractive_index_at_long_wavelengths": 1.98, "electronic_permittivity": 3.93, "refractive_index_at_589_nm": 2.04, "refractive_index_at_589_nm_by_polarisation": {"across c": 2.03, "along c": 2.05}, "birefringence_at_long_wavelengths": 0.016, "birefringence_at_589_nm": 0.02, "abbe_number": 24, "onset_of_direct_absorption_at_1_per_μm_eV": 4.1, "onset_above_band_gap_eV": 0.37, "onset_of_direct_absorption_at_10_per_μm_eV": 4.7, "direct_absorption_at_589_nm_per_μm": 0, "efficiency_of_an_ideal_solar_cell_0.5_μm_thick_by_direct_absorption_percent": 0.1}, "ground_state": {"method": "r²SCAN", "program": "dft", "energy_above_hull_meV_per_atom": 0, "magnetic_order": "none"}, "notes_on_the_results": {"notes": ["Every transition is moved up by 0.83 eV, which without the coupling would make the least direct gap 4.01 eV, as in HSE06. The coupling narrows r²SCAN's least direct gap by 0.27 eV, to 2.90 eV, which the shift makes 3.73 eV. It narrows r²SCAN's band gap by 0.27 eV, and the same change turns the 4.01 eV in HSE06 into 3.73 eV.", "Direct absorption that is under 1 per μm, but can still matter in a thick piece, begins at the least direct gap of 3.73 eV.", "Up to 11 eV, the mean ε₂, smoothed, has a peak of 7.3 at 6.6 eV.", "Without the coupling, by the same functional and shift, absorption would reach 1 per μm at 4.27 eV, which is 0.26 eV above its band gap of 4.01 eV; the index at 589 nm would be 2.04; the Abbe number would be 24.7; a film's efficiency would be 0.0%."]}, "run_times": {"this_property": ["r²SCAN single point (22 atoms, 54 k-points): 6 s on 4 vCPUs (AMD EPYC).", "HSE06 single point (22 atoms, 32 k-points): 6 s on 16 vCPUs (AMD EPYC).", "r²SCAN+SOC single point with band energies (22 atoms, 54 k-points, with a search for the band edges over many further k-points): 14 s on 16 vCPUs (Intel Xeon).", "r²SCAN+SOC single point with independent-particle optics (22 atoms, 108 k-points, 6,912-point k-mesh for the optics, 122 empty bands): 7.9 min on 32 vCPUs (AMD EPYC).", "r²SCAN single point with independent-particle optics (22 atoms, 108 k-points, 6,912-point k-mesh for the optics, 61 empty bands): 74 s on 16 vCPUs (AMD EPYC).", "r²SCAN single point with independent-particle optics (22 atoms, 108 k-points, 61 empty bands): 7.5 min on 4 vCPUs (AMD EPYC).", "Together these used 5.2 vCPU-hours."]}}